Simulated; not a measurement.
{"series": "Loss of F from SiFZ3 as a radical, in the gas", "what_changes": "the ligand Z, which stays", "about": "These values are gathered from the members' own records, and the series may have further members that aren't given here. A pair of members is compared in the methods that have both. The methods disagree on it if two put it in opposite orders, each by more than any stated margin, and it's otherwise too close to tell if one is within that margin. Signs are counted likewise. A percentage is null where the mean size is within the margin. Agreement between methods doesn't show that they're right.", "quantities": [{"quantity": "the reaction's enthalpy at 298 K, in kJ/mol", "methods_and_checks": ["Single points, in Gaussian bases, on PBE0-D3(BJ) structures, with shared vibrational and spin–orbit terms. CCSD(T) is in a triple-zeta basis, with MP2's correction to quadruple zeta. A member may never have been made. The check that follows covers only the members that are marked as within it. On 36 measured main-group bond enthalpies (nearly all to H, halogens or alkyls, and none of them to Ga or In), ωB97M-V is off by a mean of 10 kJ/mol (3.1%), and passes the marks that were set beforehand."], "members": [{"member": "SiH3F (Z = H)", "note": "It's within the check.", "ωB97M-V": 627.4, "PBE0-D3(BJ)": 600.8, "r²SCAN-D4": 608.0, "ωB97M(2)": 624.8, "CCSD(T)": 626.1}, {"member": "SiMe3F (Z = Me)", "note": "It's within the check.", "ωB97M-V": 671.9, "PBE0-D3(BJ)": 640.6, "r²SCAN-D4": 651.3, "ωB97M(2)": 666.1, "CCSD(T)": 666.7}, {"member": "SiF4 (Z = F)", "note": "It's within the check.", "ωB97M-V": 681.2, "PBE0-D3(BJ)": 654.2, "r²SCAN-D4": 664.1, "ωB97M(2)": 675.5, "CCSD(T)": 686.8}, {"member": "SiFCl3 (Z = Cl)", "note": "It's within the check.", "ωB97M-V": 644.2, "PBE0-D3(BJ)": 614.3, "r²SCAN-D4": 624.3, "ωB97M(2)": 642.0, "CCSD(T)": 645.4}, {"member": "SiF(NMe2)3 (Z = NMe2, dimethylamido)", "note": "It's within the check.", "ωB97M-V": 686.5, "PBE0-D3(BJ)": 653.4, "r²SCAN-D4": 660.7, "ωB97M(2)": 678.6, "CCSD(T)": 681.4}, {"member": "SiF(OH)3 (Z = OH, hydroxo)", "note": "It's within the check.", "ωB97M-V": 686.0, "PBE0-D3(BJ)": 657.1, "r²SCAN-D4": 665.0, "ωB97M(2)": 680.6, "CCSD(T)": 688.0}, {"member": "SiF(OMe)3 (Z = OMe, methoxo)", "note": "It's within the check.", "ωB97M-V": 689.5, "PBE0-D3(BJ)": 658.9, "r²SCAN-D4": 666.8, "ωB97M(2)": 682.2, "CCSD(T)": 688.7}], "agreement": {"margin": 4.0, "all methods": {"on_each_member's_sign": {"agree": 7, "disagree": 0}, "on_each_pair's_order": {"agree": 15, "disagree": 1, "too_close_to_tell": 5}}, "PBE0-D3(BJ) against ωB97M-V": {"on_each_member's_sign": {"agree": 7, "disagree": 0}, "on_each_pair's_order": {"agree": 16, "disagree": 0, "too_close_to_tell": 5}, "mean_difference": -29.6, "mean_absolute_difference_as_percent_of_the_mean_size": 4.4, "mean_absolute_difference_in_changes_between_members_as_percent_of_their_mean_size": 10.5}, "r²SCAN-D4 against ωB97M-V": {"on_each_member's_sign": {"agree": 7, "disagree": 0}, "on_each_pair's_order": {"agree": 15, "disagree": 0, "too_close_to_tell": 6}, "mean_difference": -20.9, "mean_absolute_difference_as_percent_of_the_mean_size": 3.1, "mean_absolute_difference_in_changes_between_members_as_percent_of_their_mean_size": 11.9}, "ωB97M(2) against ωB97M-V": {"on_each_member's_sign": {"agree": 7, "disagree": 0}, "on_each_pair's_order": {"agree": 17, "disagree": 0, "too_close_to_tell": 4}, "mean_difference": -5.27, "mean_absolute_difference_as_percent_of_the_mean_size": 0.8, "mean_absolute_difference_in_changes_between_members_as_percent_of_their_mean_size": 9.4}, "CCSD(T) against ωB97M-V": {"on_each_member's_sign": {"agree": 7, "disagree": 0}, "on_each_pair's_order": {"agree": 15, "disagree": 1, "too_close_to_tell": 5}, "mean_difference": -0.514, "mean_absolute_difference_as_percent_of_the_mean_size": 0.5, "mean_absolute_difference_in_changes_between_members_as_percent_of_their_mean_size": 17.2}}}, {"quantity": "the length of the bond that breaks, in Å", "methods_and_checks": ["Relaxed in PBE0-D3(BJ), in the DFT code. On 33 measured gas-phase bond lengths, PBE0-D3(BJ) is off by a mean of 0.009 Å (0.5%), and passes the marks that were set beforehand."], "members": [{"member": "SiH3F (Z = H)", "PBE0-D3(BJ)": 1.601}, {"member": "SiMe3F (Z = Me)", "PBE0-D3(BJ)": 1.615}, {"member": "SiF4 (Z = F)", "PBE0-D3(BJ)": 1.561}, {"member": "SiFCl3 (Z = Cl)", "PBE0-D3(BJ)": 1.575}, {"member": "SiF(NMe2)3 (Z = NMe2, dimethylamido)", "PBE0-D3(BJ)": 1.608}, {"member": "SiF(OH)3 (Z = OH, hydroxo)", "PBE0-D3(BJ)": 1.584}, {"member": "SiF(OMe)3 (Z = OMe, methoxo)", "PBE0-D3(BJ)": 1.598}]}]}